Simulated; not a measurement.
{"formula": "Ag3GeS4", "space_group": "I-42m", "property": "relaxed structure and formation energy", "method": {"name": "r²SCAN", "program": "dft", "known_error": "On compounds other than oxides and halides in our tests, it missed measured formation enthalpies by 0.06 eV per atom and volumes by 1.6% on average. Its competing phases and elements may have used one too. Put on one zero, their energies agreed within 0.13 meV per atom in nine of ten, but about one magnetic run in fifty ended in another state."}, "notes": ["A learned potential took the relaxation's first steps, and DFT finished it. No distortion of lower symmetry was looked for, except any that an order of spins or orbitals brings, so the crystal may be unstable against one.", "The hull is built from a list of measured and predicted phases of these elements, in the same method. Most of those were relaxed by a learned potential and then loosely by DFT, which in a few left the potential's cell as it was.", "In our tests the cohesive energies of 22 transition metals missed by 0.4 eV per atom on average, and a compound carries its elements' errors in proportion.", "The states at the Fermi level are averaged over about 0.1 eV.", "A label such as Ag1 counts that element's sites, in the structure's order.", "The formation energy is relative to fcc Ag, diamond Ge and orthorhombic S₈."], "structure": {"cell": {"a": 5.663, "c": 11.154}, "sites": [["Ag", "2a", 0, 0, 0], ["Ag", "4d", 0, 0.5, 0.25], ["Ge", "2b", 0, 0, 0.5], ["S", "8i", 0.2275, 0.2275, 0.3843]], "relaxed_in": "r²SCAN", "before_relaxation": {"source": "a calculated one from the Open Quantum Materials Database", "space_group": "I-42m", "cell": {"a": 5.708, "c": 11.246}, "sites": [["Ag", "2a", 0, 0, 0], ["Ag", "4d", 0, 0.5, 0.25], ["Ge", "2b", 0, 0, 0.5], ["S", "8i", 0.2281, 0.2281, 0.3841]]}}, "values": {"formation_energy_eV_per_atom": -0.226, "energy_above_hull_meV_per_atom": 32, "cohesive_energy_eV_per_atom": 3.26, "band_gap_eV": 0.0, "states_at_fermi_level_per_eV_per_atom": 0.95, "unenhanced_sommerfeld_coefficient_mJ_per_K2_per_mol_of_atoms": 2.24, "density_g_per_cm3": 4.87, "volume_Å3_per_atom": 22.36, "magnetic_order": "none", "dimensions_of_bonding": 3, "is_polar": false, "nearest_neighbours_Å": {"Ge–S": 2.23, "Ag–S": 2.51}, "neighbours": {"Ag1": "4 S at 2.54 Å [AgS₄ tetrahedron, angles 105 to 119°]", "Ag2": "4 S at 2.51 Å [AgS₄ tetrahedron]", "Ge": "4 S at 2.23 Å [GeS₄ tetrahedron]", "S": "1 Ge at 2.23 Å and 3 Ag (2 at 2.51 and 1 at 2.54 Å)"}, "shortest_distances_of_other_pairs_Å": {"Ag–Ag": 3.97, "Ag–Ge": 3.97}, "lowest_mixture_of_other_formulas": [{"formula": "Ag2GeS3", "space_group": "Cc", "share_of_atoms": 0.625, "formation_energy_eV_per_atom": -0.301, "structure_is_from": "our own calculations"}, {"formula": "Ag8GeS6", "space_group": "Pna2_1", "share_of_atoms": 0.312, "formation_energy_eV_per_atom": -0.225, "structure_is_from": "the Materials Project"}, {"formula": "S", "share_of_atoms": 0.062}], "energy_above_that_mixture_meV_per_atom": 32}, "notes_on_the_results": {"notes": ["Through its 4 S, each Ag shares corners with 8 Ag (Ag–S–Ag 104 to 106°) and 4 Ge. Through its 4 S, Ge shares corners with 12 Ag.", "Learned potentials relaxed some other structures of this formula and put them higher, and DFT didn't calculate them. The nearest is in space group C2/m, and is estimated to lie about 60 meV per atom higher.", "The relaxed crystal is itself among the listed phases, one from OQMD.", "No lower state came from starting with parallel or opposed spins."]}, "run_times": {"relaxation_and_ground_state": ["The learned potential PET-MAD, first guess at the structure, which DFT may not use (8 atoms): 10 s on 4 vCPUs (Intel Xeon).", "r²SCAN single point, 9 runs (8 atoms): from 9 s (75 k-points, spin-polarised) to 19 s (200 k-points, spin-polarised, light settings) on 4 vCPUs (AMD EPYC), summing to 2.0 min.", "r²SCAN single point, 3 runs (16 atoms, spin-polarised, light settings): from 13 s (100 k-points) to 19 s (128 k-points) on 16 vCPUs (AMD EPYC), summing to 46 s.", "r²SCAN relaxation (8 atoms, 200 k-points, 4 steps): 13 s on 4 vCPUs (AMD EPYC).", "r²SCAN single point with band energies (8 atoms, 245 k-points, bands at 114 k-points): 29 s on 4 vCPUs (AMD EPYC).", "Together these used 24 vCPU-minutes."]}}